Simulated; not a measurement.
{"formula": "Rb2NiAs2", "space_group": "Cmcm", "property": "refractive index and optical absorption", "method": {"name": "r²SCAN+rVV10 by independent particles, moved to HSE06's gap, without excitons, local fields, phonons or spin–orbit coupling", "program": "dft"}, "notes": ["The onsets share the error of HSE06's gap. In our tests on eight compounds of Cr, Fe, Co or Ni without moments, HSE06's gap was always wider than the measured one, by 0.5 to 2.3 eV, about as much as it lay above plain r²SCAN's.", "Coordinates of k are in the reciprocal axes of the conventional cell."], "caution": "Some of these results are doubtful; see the notes after them.", "structure": {"cell": {"a": 6.802, "b": 14.059, "c": 5.885}, "sites": [["Rb", "4c", 0, 0.2085, 0.25], ["Rb", "4c", 0, 0.5952, 0.25], ["Ni", "4a", 0, 0, 0], ["As", "8g", 0.1776, 0.9031, 0.25]], "relaxed_in": "r²SCAN+rVV10", "starting_structure": "a calculated one from the Materials Project"}, "values": {"refractive_index_at_long_wavelengths": 2.63, "electronic_permittivity": 6.93, "refractive_index_at_589_nm": 3.41, "refractive_index_at_589_nm_by_polarisation": {"along a": 3.6, "along b": 3.02, "along c": 3.59}, "birefringence_at_long_wavelengths": 0.242, "birefringence_at_589_nm": 0.589, "abbe_number": null, "onset_of_direct_absorption_at_1_per_μm_eV": 1.97, "onset_above_band_gap_eV": 0.41, "onset_of_direct_absorption_at_10_per_μm_eV": 2.21, "direct_absorption_at_589_nm_per_μm": 1.8, "efficiency_of_an_ideal_solar_cell_0.5_μm_thick_by_direct_absorption_percent": 18.5}, "ground_state": {"method": "r²SCAN+rVV10", "program": "dft", "energy_above_hull_meV_per_atom": 0, "magnetic_order": "none"}, "notes_on_the_results": {"notes": ["The shift to HSE06's gap, of 1.12 eV, is probably set by d or f levels. It would then be false for the other transitions, and this spectrum far from the real one.", "Every transition is moved up by 1.12 eV, which makes the least direct gap 1.60 eV, as in HSE06. The band gap in HSE06 is 1.56 eV, and without phonons nothing is absorbed between the two.", "The transition across r²SCAN+rVV10's least direct gap, at a point near k = (0.5, 0, 0), is forbidden or nearly so: its Kane energy 2|p|²/m is under 0.01 eV. The first transition at that point whose mean Kane energy is 1 eV or more lies 0.57 eV higher.", "Direct absorption that is under 1 per μm, but can still matter in a thick piece, begins at the least direct gap of 1.60 eV.", "Some polarisation reaches 1 per μm at 1.87 eV, and at 2.29 eV all of them do, a spread of 0.42 eV. By axis, it is first reached at 1.87 eV along a, 2.15 eV along b and 2.29 eV along c.", "Up to 9 eV, the mean ε₂, smoothed by 0.1 eV, has peaks of 8.2 at 2.9 eV, 7.0 at 4.4 eV and 5.1 at 6.9 eV.", "Light of 589 nm lies above the direct gap, so the index there is the real part of a complex one, which we haven't tested and which can change fast with the wavelength. The mean index rises by 0.3073 from 656 to 486 nm, for an Abbe number of 7.9, which doesn't count, since the crystal absorbs at or near those wavelengths.", "Sunlight (AM1.5G) offers 27.0 mA/cm² above the band gap of 1.56 eV, of which a film 500 nm thick on a mirror, with no reflection at its front, absorbs 16.1. With only the radiative loss of a perfect absorber with that gap, a film's efficiency would be 18.5%. That is as uncertain as the absorption near the edge.", "The shift exceeds the gap that it corrects, so the strength of the absorption near the edge is uncertain.", "The remaining notes are on the crystal's structure and ground state.", "In r²SCAN+rVV10, a gap as narrow as this crystal's is often half the real one, or less."], "on_the_method": {"known_error": "In our test on pyrite, in which so large a shift was set by d levels, this method put the edge of absorption over 1 eV too high."}}, "run_times": {"this_property": ["HSE06 single point with band energies (10 atoms, 48 k-points, bands at 5 k-points): 34 s on 16 vCPUs (Intel Xeon).", "r²SCAN+rVV10 single point with independent-particle optics (10 atoms, 120 k-points, 60-point k-mesh for the optics, 127 bands, k·p interpolation between the k-points): 1.7 min on 4 vCPUs (Intel Xeon).", "r²SCAN+rVV10 single point with independent-particle optics (10 atoms, 120 k-points, 1 k-point for the optics, 24 empty bands): 55 s on 4 vCPUs (Intel Xeon).", "Together these used 19 vCPU-minutes."]}}